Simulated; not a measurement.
{"formula": "Hg3Se2Br2", "space_group": "C2/m", "property": "relaxed structure and ground state", "method": {"name": "BEEF-vdW", "program": "VASP 6.6.1", "in_general": "The crystal is relaxed with density functional theory in VASP, a plane-wave PAW code, using BEEF-vdW, a nonlocal van der Waals functional that was trained on molecules, solids and surfaces, with spin. DFT starts from a learned potential's guess (PET-MAD or PET-OMat) where that lies near the starting structure, and from the starting structure too where the guess goes far. A few collinear magnetic orders are tried wherever a moment survives, and the relaxation keeps the starting symmetry unless such an order lowers it. All this is at 0 K, for perfectly ordered crystals, without zero-point energy, spin–orbit coupling or a Hubbard U. VASP gives the energies, forces and stresses, and our own optimiser moves the atoms and the cell, with the stress corrected for the finite cutoff."}, "structure": {"cell": {"a": 18.902, "b": 9.734, "c": 10.014, "beta": 90.47}, "sites": [["Hg", "4e", 0.25, 0.25, 0], ["Hg", "4g", 0, 0.224, 0], ["Hg", "4i", 0.2286, 0, 0.291], ["Hg", "4i", 0.4737, 0, 0.7402], ["Hg", "8j", 0.123, 0.2356, 0.7019], ["Se", "8j", 0.0127, 0.2363, 0.2564], ["Se", "8j", 0.2409, 0.2625, 0.2566], ["Br", "4i", 0.121, 0, 0.5065], ["Br", "4i", 0.1262, 0, 0.9868], ["Br", "4i", 0.3756, 0, 0.4809], ["Br", "4i", 0.3765, 0, 0.0055]], "relaxed_in": "BEEF-vdW", "starting_structure": "a measured one from the Crystallography Open Database", "before_relaxation": {"space_group": "C2/m", "cell": {"a": 17.529, "b": 9.408, "c": 9.775, "beta": 90.49}, "sites": [["Hg", "4e", 0.25, 0.25, 0], ["Hg", "4g", 0, 0.2354, 0], ["Hg", "4i", 0.227, 0, 0.2855], ["Hg", "4i", 0.4751, 0, 0.7295], ["Hg", "8j", 0.124, 0.2236, 0.7012], ["Se", "8j", 0.0182, 0.2355, 0.2549], ["Se", "8j", 0.2347, 0.264, 0.254], ["Br", "4i", 0.1176, 0, 0.51], ["Br", "4i", 0.1259, 0, 0.9776], ["Br", "4i", 0.3757, 0, 0.4783], ["Br", "4i", 0.3769, 0, 0.025]]}}, "values": {"volume_Å3_per_atom": 32.9, "density_g_per_cm3": 6.63, "formation_energy_eV_per_atom": -0.281, "band_gap_eV": 1.4, "least_direct_gap_eV": 1.45, "magnetic_order": "none"}, "measured": ["Measured at an unlisted temperature: a = 17.529 Å, b = 9.408 Å, c = 9.775 Å and β = 90.49° (Journal of Alloys and Compounds 365, 121, 2004; COD 1532891). The relaxed volume is 14.3% larger. In the measured cell, the relaxed fractional coordinates put every atom within 0.20 Å of its measured place."], "notes_on_the_results": {"notes": ["Relaxed Hg₃Se₂Br₂: space group C2/m, 28 atoms in the primitive cell, 32.90 Å³ per atom, 6.63 g/cm³", "Neighbours: Hg1 and Hg2 have 2 Se at 2.58 Å (175 to 180° apart) and 4 Br at 3.24 to 3.56 Å. Hg3 has 2 Se at 2.59 Å (161° apart) and 3 Br (1 at 2.98, 1 at 3.35 and 1 at 3.60 Å) [1 more Br at 4.01 Å]. Hg4 has 2 Se at 2.58 Å (168° apart), 4 Br at 3.18 to 3.79 Å and 4 Hg (2 at 3.77 and 2 at 3.84 Å). Hg5 has 2 Se at 2.60 Å (162° apart) and 3 Br (1 at 3.01, 1 at 3.16 and 1 at 3.66 Å) [1 more Br at 3.90 Å]. Se1 and Se2 have 3 Hg at 2.58 to 2.60 Å. Br1 has 3 Hg (1 at 2.98 and 2 at 3.01 Å). Br2 has 7 Hg at 3.24 to 3.66 Å. Br3 has 5 Hg at 3.16 to 3.62 Å. Br4 has 9 Hg at 3.24 to 4.01 Å.", "Formation energy: −0.281 eV per atom, from fcc Hg (space group Fm-3m, not its usual form; BEEF-vdW hardly binds mercury, so this is a much expanded insulator, and not the metal), trigonal Se (space group P3_121) and solid Br₂ (space group Cmce).", "Magnetism: no moments survive from a start with parallel spins.", "Band gap (BEEF-vdW): 1.40 eV, indirect, from the zone-boundary point k = (1, 0, 0) to Γ. The least direct gap is 1.45 eV, at Γ. Here k is in the reciprocal axes of the conventional cell."]}, "run_times": {"this_calculation": ["VASP, BEEF-vdW single point (28 atoms, 6 k-points, spin-polarised, light settings): 3.9 min on 32 vCPUs (AMD EPYC).", "The learned potential PET-OMat, finite-difference Hessian to precondition DFT's relaxation, 2 runs (28 atoms): 13 to 14 s each on 4 vCPUs (AMD EPYC).", "VASP, BEEF-vdW relaxation, 2 runs (28 atoms): 20 min (3×3×3 k-mesh, 3 steps) and 32 min (6 k-points, 10 steps) on 32 vCPUs (AMD EPYC).", "VASP, BEEF-vdW single point with band energies (28 atoms, 18 k-points, bands at 74 k-points): 22 min on 32 vCPUs (AMD EPYC).", "Together these used 41 vCPU-hours."]}}